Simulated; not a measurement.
{"formula": "Sr2GeSe2S2", "space_group": "Ama2", "property": "Seebeck coefficient against doping and temperature", "of": {"carriers": "electrons"}, "method": {"name": "Boltzmann equation at a constant relaxation time, on r²SCAN's bands with spin–orbit coupling and without rVV10", "program": "The DFT code and BoltzTraP2 26.3.1", "known_error": "In our only tests with gaps over 1 eV in r²SCAN, on three oxides and TiCoSb, whose gaps reach 2.2 eV, it fell short of all 14 measured coefficients, typically by a third. Our checks add no k-points between the lines that a note describes, so a value can occasionally be off by several times what they show, above all where many bands cross near an edge, as in a supercell."}, "notes": ["Each mass is that of one parabolic band with as many electrons and the same conductivity or Seebeck coefficient.", "The values without an axis are for grains of all orientations side by side.", "While one sign of carrier conducts, the coefficient depends on how the relaxation time changes with energy, and not on its length. The second set of values has scattering in proportion to the density of states, which in doped crystals missed measurements by more, nearly always falling short, and sometimes had the wrong sign.", "The highest power factor is sought among the dopings of 10¹⁷ to 10²¹ per cm³ that give the coefficient the carriers' own sign, and leave the Fermi level within 0.5 eV of the gap.", "Doping only moves the Fermi level in the static crystal's bands, which is crude at 10²¹ per cm³. Phonon drag and polarons are left out, and whether the crystal can be so doped or so heated isn't calculated.", "The remaining notes are on the crystal's structure and ground state.", "The gap in r²SCAN+rVV10 is typically 20 to 30% too narrow, by our tests."], "values": {"net_doping_per_cm3": [1e+18, 1e+19, 1e+20, 1e+21], "seebeck_coefficient_microvolt_per_K": {"300 K": [-414, -223, -75, -15], "600 K": [-507, -311, -136, -30], "900 K": [-565, -368, -183, -48]}, "seebeck_coefficient_with_scattering_by_density_of_states_microvolt_per_K": {"300 K": [-365, -176, -39, 41], "600 K": [-450, -254, -81, 47], "900 K": [-501, -304, -118, 33]}, "seebeck_coefficient_by_axis_microvolt_per_K": {"a": {"300 K": [-416, -224, -77, -24], "600 K": [-511, -315, -141, -43], "900 K": [-572, -375, -191, -61]}, "b": {"300 K": [-412, -221, -72, -3], "600 K": [-501, -305, -128, -12], "900 K": [-555, -358, -171, -31]}, "c": {"300 K": [-414, -223, -75, -10], "600 K": [-507, -311, -135, -22], "900 K": [-563, -366, -180, -40]}}, "conductivity_over_relaxation_time_1e18_per_ohm_m_s": {"300 K": [0.05, 0.49, 4.4, 20], "600 K": [0.045, 0.44, 4.0, 18], "900 K": [0.037, 0.37, 3.3, 16]}, "conductivity_over_relaxation_time_by_axis_1e18_per_ohm_m_s": {"a": {"300 K": [0.058, 0.57, 5.2, 29], "600 K": [0.053, 0.52, 4.8, 25], "900 K": [0.045, 0.45, 4.1, 22]}, "b": {"300 K": [0.037, 0.37, 3.2, 11], "600 K": [0.033, 0.32, 2.8, 10], "900 K": [0.026, 0.26, 2.3, 8.9]}, "c": {"300 K": [0.055, 0.54, 4.8, 22], "600 K": [0.049, 0.48, 4.4, 19], "900 K": [0.041, 0.4, 3.6, 16]}}, "fermi_level_above_the_conduction_band_bottom_eV": {"300 K": [-0.06, 0.01, 0.13, 0.43], "600 K": [-0.18, -0.05, 0.11, 0.4], "900 K": [-0.32, -0.14, 0.06, 0.36]}, "conductivity_mass_in_electron_masses": {"300 K": [0.56, 0.57, 0.64, 1.4], "600 K": [0.63, 0.64, 0.71, 1.5], "900 K": [0.75, 0.76, 0.84, 1.8]}, "seebeck_mass_in_electron_masses": {"300 K": [0.54, 0.54, 0.56, 0.51], "600 K": [0.56, 0.56, 0.57, 0.5], "900 K": [0.58, 0.58, 0.59, 0.54]}, "highest_power_factor_over_relaxation_time_1e10_W_per_m_K2_s": {"300 K": 2.9, "600 K": 7.4, "900 K": 11}, "doping_at_that_power_factor_per_cm3": {"300 K": 3e+19, "600 K": 8e+19, "900 K": 1e+20}, "seebeck_coefficient_at_that_power_factor_microvolt_per_K": {"300 K": -139, "600 K": -148, "900 K": -163}, "gap_of_these_bands_eV": 2.54}, "structure": {"cell": {"a": 10.034, "b": 10.278, "c": 7.245}, "sites": [["Sr", "4a", 0, 0, 0], ["Sr", "4b", 0.25, 0.1815, 0.4553], ["Ge", "4b", 0.25, 0.2818, 0.9604], ["Se", "8c", 0.0583, 0.2917, 0.1479], ["S", "4b", 0.25, 0.0867, 0.8275], ["S", "4b", 0.25, 0.4295, 0.7341]], "relaxed_in": "r²SCAN+rVV10", "starting_structure": "a calculated one, made by putting other elements into a structure from the Materials Project or the Crystallography Open Database and relaxing it with the learned potential PET-OMat"}, "ground_state": {"method": "r²SCAN+rVV10", "program": "dft", "energy_above_hull_meV_per_atom": 0, "magnetic_order": "none"}, "notes_on_the_results": {"notes": ["The bands have a gap of 2.54 eV, against a gap of 2.61 eV without spin–orbit coupling.", "Within 0.3 eV of their bottom, the conduction bands have minima at the zone-boundary point k = (0, 1, 0) (one valley). Here k is in the reciprocal axes of the conventional cell. Valleys with a barrier of under 15 meV between them count as one. Where two bands cross, the interpolation can make the crossing look like a valley.", "The sums count the calculated bands' states within 1.2 eV of the band edges, with BoltzTraP2's limit on the Fermi function's argument (fd._FD_XMAX) set to 60. For the second set, our script finds the mean squared velocity at each energy in bins of 0.005 meV, on up to eight randomly shifted k-meshes.", "BoltzTraP2 interpolated the bands from 389 k-points that symmetry leaves distinct, and misses further points near the edges by about 1 meV. The crystal's lattice planes lie up to 10.0 Å apart, so each k-point near a band edge was put on a line of 12 across the zone, at right angles to those planes. As a check, the sums were repeated with lines of half as many, and with a Fourier series that is smoother from one line to the next, each time with other random shifts. That changes the given tables of Seebeck coefficients and conductivities by 2% or less, with a coefficient's size taken as at least 86 μV/K and at most 500."]}, "run_times": {"this_property": ["r²SCAN single point, 2 runs (14 atoms): 19 s (32 k-points) and 36 s (108 k-points) on 4 vCPUs (AMD EPYC).", "r²SCAN single point with band energies (14 atoms, 32 k-points, bands at 54 k-points): 17 s on 16 vCPUs (AMD EPYC).", "r²SCAN single point with band energies (14 atoms, 32 k-points, bands at 8 k-points): 20 s on 4 vCPUs (AMD EPYC).", "r²SCAN+SOC single point with band energies, 3 runs (14 atoms, 32 k-points): from 43 s (bands at 26 k-points) to 2.0 min (bands at 82 k-points) on 16 vCPUs (Intel Xeon), summing to 3.6 min.", "r²SCAN+SOC single point with band energies, 2 runs (14 atoms, 32 k-points, bands at 140 k-points): 3.8 to 5.6 min each on 16 vCPUs (Intel Xeon).", "BoltzTraP2, band interpolation and Boltzmann transport, 3 runs (14 atoms, 24 bands): from 26 s (263 irreducible k-points) to 27 s (389 irreducible k-points) on 4 vCPUs (Intel Xeon), summing to 79 s.", "BoltzTraP2, band interpolation and search for valleys (14 atoms, 24 bands, 115 irreducible k-points): 3 s on 4 vCPUs (AMD EPYC).", "Together these used 3.7 vCPU-hours."]}}